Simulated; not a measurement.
{"formula": "Sc3MgC", "space_group": "Pmmm", "property": "a calculation that gave no result", "of": {"calculation": "magnetocrystalline anisotropy", "settings": {"functional": "r2SCAN", "self-consistent": false}}, "method": {"name": "magnetocrystalline anisotropy, for the crystal as relaxed in r²SCAN", "program": "dft"}, "notes": ["The remaining notes are on the crystal's structure and ground state.", "r²SCAN can give a metal moments that are too large, or that the real one lacks, and can choose the wrong order."], "structure": {"cell": {"a": 3.306, "b": 4.591, "c": 6.613}, "sites": [["Sc", "1a", 0, 0, 0], ["Sc", "2t", 0.5, 0.5, 0.2342], ["Mg", "1c", 0, 0, 0.5], ["C", "1e", 0, 0.5, 0]], "relaxed_in": "r²SCAN", "starting_structure": "a calculated one from the Alexandria database"}, "ground_state": {"method": "r²SCAN", "program": "dft", "energy_above_hull_meV_per_atom": 29, "magnetic_order": "antiferromagnetic"}, "notes_on_the_results": {"notes": ["The anisotropy is not settled, since the spins' response to spin–orbit coupling could not be solved.", "The remaining notes are on the crystal's structure and ground state.", "The crystal lies 29 meV per atom above another structure of this formula, one from OQMD in space group Pm-3m."]}, "run_times": {"this_calculation": ["r²SCAN single point with force-theorem magnetic anisotropy, stopped by an error (10 atoms, 192 k-points, spin-polarised): 63 s on 16 vCPUs (AMD EPYC)."]}}